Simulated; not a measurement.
{"series": "Binding of C₂H₃N₃, to give Au(III) with n × 1,2,4-triazole, at a net charge of +3", "what_changes": "the number of ligands, n", "about": "These values are gathered from the members' own records, and the series may have further members that aren't given here. A pair of members is compared in the methods that have both. The methods disagree on it if two put it in opposite orders, each by more than any stated margin, and it's otherwise too close to tell if one is within that margin. Signs are counted likewise. A percentage is null where the mean size is within the margin. Agreement between methods doesn't show that they're right.", "quantities": [{"quantity": "log₁₀ K of binding, with 12 outer waters", "methods_and_checks": ["Single points in def2-TZVPD and SMD water, with any CCSD(T) in a local approximation (DLPNO) and near its basis limit, on B3LYP-D4's structures and vibrations of the lowest forms that a learned potential proposed, at 25 °C. Any CCSD(T) has ωB97M-V's outer waters. All methods share their arrangements, which scatter by about 6 kJ/mol a solute, so small differences between members may be chance. Against 553 binding constants that were measured, or follow from measured constants, ωB97M-V's values with 12 outer waters were 2.5 powers of ten off on average (50% of their mean size), with a mean error of +1.8. The other methods' average misses were: PBE0-D3(BJ) 3.3, r²SCAN-D4 2.9, CCSD(T) 2.5 (on 131). Between like-charged cases that differ only in the ion or the ligand, the 2741 changes were off by 67% of their measured mean size, and 92% of the 1754 of a power of ten or more had the right sign. Within one oxidation state, the 2708 changes were off by 67% of their measured mean size, and 92% of the 1736 of a power of ten or more had the right sign. The check of ωB97M-V, whose marks were 2 powers of ten, 50% and 85%, was missed."], "members": [{"member": "n = 1", "note": "[Au(H₂O)₄]³⁺ + C₂H₃N₃ ⇌ [Au(C₂H₃N₃)(H₂O)₃]³⁺ + H₂O.", "ωB97M-V": 8.9, "PBE0-D3(BJ)": 8.8, "r²SCAN-D4": 8.0, "CCSD(T)": 10.3}, {"member": "n = 2", "note": "[Au(C₂H₃N₃)(H₂O)₃]³⁺ + C₂H₃N₃ ⇌ [Au(C₂H₃N₃)₂(H₂O)₂]³⁺ + H₂O.", "ωB97M-V": 9.5, "PBE0-D3(BJ)": 8.8, "r²SCAN-D4": 7.9, "CCSD(T)": 10.5}], "agreement": {"margin": 0.5, "all methods": {"on_each_member's_sign": {"agree": 2, "disagree": 0}, "on_each_pair's_order": {"agree": 0, "disagree": 0, "too_close_to_tell": 1}}, "PBE0-D3(BJ) against ωB97M-V": {"on_each_member's_sign": {"agree": 2, "disagree": 0}, "on_each_pair's_order": {"agree": 0, "disagree": 0, "too_close_to_tell": 1}, "mean_difference": -0.4, "mean_absolute_difference_as_percent_of_the_mean_size": 4.3, "mean_absolute_difference_in_changes_between_members_as_percent_of_their_mean_size": 100.0}, "r²SCAN-D4 against ωB97M-V": {"on_each_member's_sign": {"agree": 2, "disagree": 0}, "on_each_pair's_order": {"agree": 0, "disagree": 0, "too_close_to_tell": 1}, "mean_difference": -1.25, "mean_absolute_difference_as_percent_of_the_mean_size": 13.6, "mean_absolute_difference_in_changes_between_members_as_percent_of_their_mean_size": 116.7}, "CCSD(T) against ωB97M-V": {"on_each_member's_sign": {"agree": 2, "disagree": 0}, "on_each_pair's_order": {"agree": 0, "disagree": 0, "too_close_to_tell": 1}, "mean_difference": 1.2, "mean_absolute_difference_as_percent_of_the_mean_size": 13.0, "mean_absolute_difference_in_changes_between_members_as_percent_of_their_mean_size": 66.7}}}, {"quantity": "log₁₀ K of binding, with no outer waters", "methods_and_checks": ["Single points in def2-TZVPD and SMD water, with any CCSD(T) in a local approximation (DLPNO) and near its basis limit, on B3LYP-D4's structures and vibrations of the lowest forms that a learned potential proposed, at 25 °C. Each species' form was chosen by ωB97M-V, allowing for outer waters, and so needn't be its lowest without them, or in another method. Against 553 binding constants that were measured, or follow from measured constants, ωB97M-V's values with no outer waters were 9.3 powers of ten off on average (185% of their mean size), with a mean error of +9.3. The other methods' average misses were: PBE0-D3(BJ) 10.0, r²SCAN-D4 10.1, LC-ωPBE-D3(BJ) 10.4, CCSD(T) 9.1 (on 188). Between like-charged cases that differ only in the ion or the ligand, the 2741 changes were off by 121% of their measured mean size, and 93% of the 1754 of a power of ten or more had the right sign. Within one oxidation state, the 2708 changes were off by 120% of their measured mean size, and 93% of the 1736 of a power of ten or more had the right sign. The check of ωB97M-V, whose marks were 2 powers of ten, 50% and 85%, was missed."], "members": [{"member": "n = 1", "note": "[Au(H₂O)₄]³⁺ + C₂H₃N₃ ⇌ [Au(C₂H₃N₃)(H₂O)₃]³⁺ + H₂O.", "ωB97M-V": 15.7, "PBE0-D3(BJ)": 17.0, "r²SCAN-D4": 16.0, "LC-ωPBE-D3(BJ)": 17.5, "CCSD(T)": 17.1}, {"member": "n = 2", "note": "[Au(C₂H₃N₃)(H₂O)₃]³⁺ + C₂H₃N₃ ⇌ [Au(C₂H₃N₃)₂(H₂O)₂]³⁺ + H₂O.", "ωB97M-V": 13.2, "PBE0-D3(BJ)": 14.1, "r²SCAN-D4": 13.2, "LC-ωPBE-D3(BJ)": 14.8, "CCSD(T)": 14.2}], "agreement": {"margin": 0.5, "all methods": {"on_each_member's_sign": {"agree": 2, "disagree": 0}, "on_each_pair's_order": {"agree": 1, "disagree": 0}}, "PBE0-D3(BJ) against ωB97M-V": {"on_each_member's_sign": {"agree": 2, "disagree": 0}, "on_each_pair's_order": {"agree": 1, "disagree": 0}, "mean_difference": 1.1, "mean_absolute_difference_as_percent_of_the_mean_size": 7.6, "mean_absolute_difference_in_changes_between_members_as_percent_of_their_mean_size": 16.0}, "r²SCAN-D4 against ωB97M-V": {"on_each_member's_sign": {"agree": 2, "disagree": 0}, "on_each_pair's_order": {"agree": 1, "disagree": 0}, "mean_difference": 0.15, "mean_absolute_difference_as_percent_of_the_mean_size": 1.0, "mean_absolute_difference_in_changes_between_members_as_percent_of_their_mean_size": 12.0}, "LC-ωPBE-D3(BJ) against ωB97M-V": {"on_each_member's_sign": {"agree": 2, "disagree": 0}, "on_each_pair's_order": {"agree": 1, "disagree": 0}, "mean_difference": 1.7, "mean_absolute_difference_as_percent_of_the_mean_size": 11.8, "mean_absolute_difference_in_changes_between_members_as_percent_of_their_mean_size": 8.0}, "CCSD(T) against ωB97M-V": {"on_each_member's_sign": {"agree": 2, "disagree": 0}, "on_each_pair's_order": {"agree": 1, "disagree": 0}, "mean_difference": 1.2, "mean_absolute_difference_as_percent_of_the_mean_size": 8.3, "mean_absolute_difference_in_changes_between_members_as_percent_of_their_mean_size": 16.0}}}, {"quantity": "the product's shortest bond from the centre to that ligand, in Å", "methods_and_checks": ["B3LYP-D4 in C-PCM water, with no outer waters. Each species' form was chosen by ωB97M-V, allowing for outer waters, and so needn't be its lowest without them, or in another method."], "members": [{"member": "n = 1", "note": "In [Au(C₂H₃N₃)(H₂O)₃]³⁺.", "B3LYP-D4": 1.986}, {"member": "n = 2", "note": "In [Au(C₂H₃N₃)₂(H₂O)₂]³⁺.", "B3LYP-D4": 1.986}]}]}